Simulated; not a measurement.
{"formula": "SmRu2", "space_group": "Fd-3m", "property": "Bader charges", "method": {"name": "r²SCAN, with Bader's analysis of the density", "program": "our DFT code", "known_error": "In our tests on ten compounds of lanthanides with 4f in the core, our DFT code's charge on the lanthanide was 0.03 to 0.08 e higher than VASP's, and no other element's differed by more."}, "notes": ["A Bader charge is not an oxidation state: in a salt it's usually smaller, and in an alloy it also counts how the atoms share the space.", "Our own script averages the atoms' charges, and gives any maximum of the density on a bond between two like atoms of a non-metal or metalloid to those atoms.", "Electrons between the atoms, as in an electride, count as an atom's unless the density has a maximum there.", "The remaining notes are on the crystal's structure and ground state.", "A real form can lie above another if it is made at high pressure or temperature. DFT can also misrank two forms, as r²SCAN puts rutile above anatase, and hcp Co above bcc.", "Sm is calculated as trivalent, with its 4f electrons held in the core, so their moment and levels are left out. Its PAW file is pslibrary's, regenerated with an added f projector that was set by agreement with VASP."], "caution": "The crystal's structure or ground state is in some doubt; see the notes after the results.", "values": {"mean_charges_e": {"Sm": 1.42, "Ru": -0.71}, "mean_basin_volumes_Å3": {"Sm": 16.9, "Ru": 18.7}}, "structure": {"origin_choice": 2, "cell": {"a": 7.575}, "sites": [["Sm", "8a", 0.125, 0.125, 0.125], ["Ru", "16d", 0.5, 0.5, 0.5]], "relaxed_in": "r²SCAN", "starting_structure": "a measured one from the Crystallography Open Database"}, "ground_state": {"method": "r²SCAN", "program": "our DFT code", "energy_above_hull_meV_per_atom": 23, "magnetic_order_without_4f_moments": "ferromagnetic", "kind_of_order_is_decided_in_this_method": false}, "notes_on_the_results": {"notes": ["The remaining notes are on the crystal's structure and ground state.", "The crystal lies 23 meV per atom above another structure of this formula, one from the Materials Project in space group P6_3/mmc.", "The magnetic order is undecided, since the lowest states are too close to rank with confidence. DFT often gives a metal weak moments, outside its 4f shells, that the real one lacks, so this one's may not be real. In the real crystal, ordered 4f spins can induce such weak moments, and set their order."]}, "run_times": {"this_property": ["Our DFT code, r²SCAN single point with Bader charges (6 atoms, 1,024 k-points, spin-polarised): 32 s on 4 vCPUs (AMD EPYC)."]}}